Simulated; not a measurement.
{"formula": "CaLaSn", "space_group": "P4/nmm", "property": "Bader charges", "method": {"name": "r²SCAN, with Bader's analysis of the density", "program": "our DFT code", "known_error": "In our tests on over 100 crystals, our DFT code's and VASP's mean charges of an element differed by 0.01 e in the median, and by about 0.3 e at most, in perchlorates, where our DFT code's match a calculation with all the electrons."}, "notes": ["A Bader charge is not an oxidation state: in a salt it's usually smaller, and in an alloy it also counts how the atoms share the space.", "Our own script averages the atoms' charges, and gives any maximum of the density on a bond between two like atoms of a non-metal or metalloid to those atoms.", "Electrons between the atoms, as in an electride, count as an atom's unless the density has a maximum there.", "The values leave out spin–orbit coupling.", "The remaining notes are on the crystal's structure and ground state.", "r²SCAN can give a metal moments that are too large, or that the real one lacks, and can choose the wrong order."], "structure": {"origin_choice": 2, "cell": {"a": 4.768, "c": 8.785}, "sites": [["Ca", "2a", 0.75, 0.25, 0], ["La", "2c", 0.25, 0.25, 0.361], ["Sn", "2c", 0.25, 0.25, 0.7401]], "relaxed_in": "r²SCAN", "starting_structure": "a calculated one from the Alexandria database"}, "values": {"mean_charges_e": {"Ca": 1.2, "La": 1.17, "Sn": -2.37}, "mean_basin_volumes_Å3": {"Ca": 16.7, "La": 31.0, "Sn": 52.1}}, "ground_state": {"method": "r²SCAN", "program": "our DFT code", "energy_above_hull_meV_per_atom": 20, "magnetic_order": "ferromagnetic"}, "notes_on_the_results": {"notes": ["The remaining notes are on the crystal's structure and ground state.", "The crystal lies 20 meV per atom above another structure of this formula, one built by analogy with a form of PrMgSn, in space group I4/mmm."]}, "run_times": {"this_property": ["Our DFT code, r²SCAN single point with Bader charges (6 atoms, 432 k-points, spin-polarised): 79 s on 4 vCPUs (Intel Xeon)."]}}